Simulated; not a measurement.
{"formula": "Mg4Ir2InSi", "space_group": "P-6m2", "property": "plasma frequency and Fermi velocity", "method": {"name": "r²SCAN", "program": "The DFT code and BoltzTraP2 26.3.1", "known_error": "In our tests on 28 metals, its plasma frequencies missed the measured ones by 13% in the median and were mostly too high, most of all in the magnets Fe and FeSn, at 1.7 and 2.6 times the measured."}, "notes": ["BoltzTraP2 interpolated the bands from 728 irreducible k-points. The sums over the Fermi surface are at 300 K, without spin–orbit coupling. The plasma frequency is Drude's, unscreened. All electrons are taken to have one mean free path λ, which isn't calculated. Correlations that make electrons heavier are left out."], "structure": {"cell": {"a": 4.398, "c": 8.602}, "sites": [["Mg", "2g", 0, 0, 0.3342], ["Mg", "2h", "1/3", "2/3", 0.1736], ["Ir", "1a", 0, 0, 0], ["Ir", "1d", "1/3", "2/3", 0.5], ["In", "1e", "2/3", "1/3", 0], ["Si", "1f", "2/3", "1/3", 0.5]], "relaxed_in": "r²SCAN", "starting_structure": "a calculated one from the Open Quantum Materials Database"}, "values": {"plasma_frequency_eV": 4.81, "rms_fermi_velocity_1e5_m_per_s": 5.07, "resistivity_times_mean_free_path_1e-16_ohm_m2": 12.9, "lowest_plasma_frequency_eV": 2.86, "highest_plasma_frequency_eV": 5.53, "resistivity_times_mean_free_path_along_best_axis_1e-16_ohm_m2": 10.8, "resistivity_times_mean_free_path_along_worst_axis_1e-16_ohm_m2": 20.8}, "ground_state": {"method": "r²SCAN", "program": "dft", "energy_above_hull_meV_per_atom": 98, "magnetic_order": "none"}, "notes_on_the_results": {"notes": ["The plasma frequency is 5.53 eV in the ab plane and 2.86 along c, with a root mean square of 4.81. On their own k-mesh, these sums have 0.62 states per eV and atom at the Fermi level.", "The resistivity times λ is 10.8 × 10⁻¹⁶ Ω m² in the ab plane and 20.8 along c, with a harmonic mean of 12.9."]}, "run_times": {"this_property": ["r²SCAN single point with band energies, 2 runs (8 atoms, 405 k-points): 14 s (bands at 64 k-points) and 19 s (bands at 135 k-points) on 4 vCPUs (AMD EPYC).", "r²SCAN single point with band energies, 5 runs (8 atoms, 405 k-points): from 7 s (bands at 288 k-points) to 27 s (bands at 320 k-points) on 16 vCPUs, summing to 77 s.", "BoltzTraP2, band interpolation and Boltzmann transport, 4 runs (8 atoms, 5 bands): from 7 s (64 irreducible k-points) to 10 s (728 irreducible k-points) on 4 vCPUs (Intel Xeon), summing to 33 s.", "Together these used 25 vCPU-minutes."]}}